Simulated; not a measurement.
{"formula": "MoMn2GeN", "space_group": "P4/mmm", "property": "optical response and colour of a metal", "method": {"name": "r²SCAN", "program": "dft", "known_error": "In our tests on 21 metals, its reflectance near 633 nm missed the measured one by 4 percentage points in the median, but by 19 to 28 in copper, TiN and AuAl₂, and in an earlier test by 38 in VN."}, "notes": ["The spectrum is that of independent particles, without local fields or spin–orbit coupling. The free electrons' damping isn't calculated, but taken as 0.1 eV. The transitions between bands are smeared by 0.1 eV, and their lifetimes, which would smooth peaks and dips, are left out.", "A reflectance is a flat surface's at normal incidence, and the colour is that of its mirror reflection in daylight. They and ε are means over polarisations. The film is free-standing and has that mean ε, and the sunlight is AM1.5G. The sphere is far smaller than the wavelength, and a value for a range is a mean over photon energy.", "These are the figures of the magnetic order that is given, and can change much with that order. The plasma energy and colour can be far off if the moments are false.", "The lowest plasmon is taken as the first energy at which ε₁ rises through zero with an ε₂ under 2, or under 5 if that zero is sharp. The strongest peak of energy loss can lie far higher. Over 8 eV ε₁ often grazes zero, so the plasmon can be many eV wide, and another zero could have counted. Its energy hasn't been tested against measurement.", "The remaining notes are on the crystal's structure and ground state.", "r²SCAN can give a metal moments that are too large, or that the real one lacks, and can choose the wrong order."], "caution": "The crystal's structure or ground state is in some doubt; see the notes after the results.", "structure": {"cell": {"a": 3.929, "c": 4.097}, "sites": [["Mo", "1a", 0, 0, 0], ["Mn", "2e", 0, 0.5, 0.5], ["Ge", "1c", 0.5, 0.5, 0], ["N", "1b", 0, 0, 0.5]], "relaxed_in": "r²SCAN", "starting_structure": "a calculated one from the Alexandria database"}, "values": {"unscreened_plasma_energy_of_free_electrons_eV": 4.18, "least_unscreened_plasma_energy_over_polarisations_eV": 4.1, "polarisation_of_plasmon_and_onset": "none, as they are those of the mean ε", "lowest_plasmon_eV": 19.5, "interband_onset_eV": null, "reflectance_percent": {"450 nm": 52, "550 nm": 55, "633 nm": 53, "650 nm": 53}, "permittivity_at_633_nm": {"ε1": 1.4, "ε2": 20}, "interband_ε2": {"0.5 eV": 62, "0.75 eV": 38, "1 eV": 36, "1.25 eV": 29, "1.5 eV": 27, "2 eV": 20, "3 eV": 13, "5 eV": 11}, "colour_CIELAB": {"L*": 79, "a*": -2, "b*": 2, "C*": 3}, "sunlight_absorbed_by_an_opaque_piece_percent": 41, "daylight_through_a_10_nm_film_percent": 21, "width_of_hyperbolic_range_eV": 0.0, "absorption_of_a_small_sphere_in_water_um2_per_um3": {"400 to 700 nm": 15, "700 to 1350 nm": 5.1}, "mean_interband_ε2_from_800_to_2500_nm": 35}, "ground_state": {"method": "r²SCAN", "program": "dft", "energy_above_hull_meV_per_atom": 114, "magnetic_order": "antiferromagnetic", "kind_of_order_is_decided_in_this_method": false}, "notes_on_the_results": {"notes": ["The free electrons' plasma energy is 4.18 eV (4.1 across c and 4.3 along c). The mean ε₁ first rises through zero at 1.87 eV, but with an ε₂ of 20 that is too damped to count as a plasmon. The lowest zero that is sharp, or has little loss, is the plasmon at 19.50 eV.", "Up to 8 eV, the mean ε₂ of the transitions between bands has a local peak of 14 at 4.5 eV. It is already over 1 at 0.3 eV, the lowest energy that is looked at, so no onset is given. A clear window, in which it stays under 1 just above the plasmon, is looked for only where the plasmon lies under 5 eV.", "The absorption of a small sphere of it in water has no strong, clear peak between 0.5 and 5 eV, but rises to 46 μm² per μm³ by 5 eV. The sphere's plasmon needs ε₁ near −3.5 and a small ε₂.", "From 3.02 eV to 3.89 eV, ε₁ is negative for one polarisation and positive for another, and that is the widest of several such stretches. But to count as hyperbolic it has to be larger in size than ε₂ in both, and no such range is 0.05 eV wide. Within that stretch it comes nearest at 3.64 eV, where ε is 3.1 + 10i across c and −2.7 + 12i along c.", "The remaining notes are on the crystal's structure and ground state.", "The magnetic order is undecided, since the lowest states are too close to rank with confidence."]}, "run_times": {"this_property": ["r²SCAN single point with independent-particle optics (10 atoms, 648 k-points, 324-point k-mesh for the optics, 138 bands, k·p interpolation between the k-points, spin-polarised): 5.4 min on 4 vCPUs (Intel Xeon)."]}}